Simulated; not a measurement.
{"formula": "TaCoB", "space_group": "P2_1/m", "property": "Bader charges", "method": {"name": "r²SCAN, with Bader's analysis of the density", "program": "our DFT code", "known_error": "In our tests on over 100 crystals, our DFT code's and VASP's mean charges of an element differed by 0.01 e in the median, and by about 0.3 e at most, in perchlorates, where our DFT code's match a calculation with all the electrons."}, "notes": ["Sites are numbered by element in the order of the structure's list, and are given only where an element's atoms differ by 0.05 e or more.", "A Bader charge is not an oxidation state: in a salt it's usually smaller, and in an alloy it also counts how the atoms share the space.", "Our own script averages the atoms' charges, and gives any maximum of the density on a bond between two like atoms of a non-metal or metalloid to those atoms.", "Electrons between the atoms, as in an electride, count as an atom's unless the density has a maximum there.", "The values leave out spin–orbit coupling.", "The remaining notes are on the crystal's structure and ground state.", "r²SCAN puts the magnetic metals Cr, Fe and Co too low in energy beside many of their compounds, so one that has been made can seem unstable, most of all where that element is among its competing phases.", "r²SCAN can give a metal moments that are too large, or that the real one lacks, and can choose the wrong order."], "structure": {"cell": {"a": 5.916, "b": 3.231, "c": 10.175, "beta": 90.61}, "sites": [["Ta", "2e", 0.0317, 0.25, 0.2102], ["Ta", "2e", 0.5332, 0.25, 0.1197], ["Ta", "2e", 0.6551, 0.25, 0.4184], ["Co", "2e", 0.0006, 0.25, 0.5906], ["Co", "2e", 0.1452, 0.25, 0.9602], ["Co", "2e", 0.6396, 0.25, 0.701], ["B", "2e", 0.2357, 0.25, 0.4195], ["B", "2e", 0.2624, 0.25, 0.7509], ["B", "2e", 0.762, 0.25, 0.9199]], "relaxed_in": "r²SCAN", "starting_structure": "a calculated one from the Alexandria database"}, "values": {"mean_charges_e": {"Ta": 1.46, "Co": -0.31, "B": -1.15}, "charges_of_unlike_sites_e": {"Ta1": 1.51, "Ta2": 1.43, "Ta3": 1.43, "Co1": -0.27, "Co2": -0.34, "Co3": -0.32, "B1": -0.98, "B2": -1.33, "B3": -1.14}, "mean_basin_volumes_Å3": {"Ta": 12.0, "Co": 10.7, "B": 9.8}}, "ground_state": {"method": "r²SCAN", "program": "our DFT code", "energy_above_hull_meV_per_atom": 20, "magnetic_order": "antiferromagnetic"}, "notes_on_the_results": {"notes": ["The remaining notes are on the crystal's structure and ground state.", "The crystal lies 20 meV per atom above another structure of this formula, one built by analogy with a form of TaFeB, in space group P-62m.", "Another structure of this formula, one from the Materials Project in space group Pmmn, lies 11 meV per atom below the crystal."]}, "run_times": {"this_property": ["Our DFT code, r²SCAN single point with Bader charges (36 atoms, 224 k-points, spin-polarised): 3.9 min on 16 vCPUs (AMD EPYC)."]}}